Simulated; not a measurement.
{"formula": "Ba12PtAu6", "space_group": "R-3", "property": "orbital make-up of the electronic states", "method": {"name": "r²SCAN, with Löwdin's projections of the states", "program": "our DFT code", "known_error": "In our tests on 61 crystals, our DFT code and VASP agreed within 0.05 eV on a centre and 1 point on a share nine times in ten, but another choice of orbitals often changes a share by 10 to 60% of itself, and typically moves a centre by 0.1 eV, or by 0.3 for an early metal's d and 0.7 for a metal's p."}, "notes": ["Our DFT code projects the states on free atoms' orbitals, made orthogonal by Löwdin's method, and our own script averages over energy, so counts and shares are approximate.", "A shell's centre is the mean energy of the middle 80% of its filled states, over all its element's atoms, and its marks are the means around their 10% and 90% points. Its count includes its share of the bonds, so a formally empty shell has one too.", "Energies are from the Fermi level, and states are counted down to −12 eV, or −17 for Ba 5p. A shell may have gaps between its marks, so its centre is a mean and needn't be a level. Weight in a distant band can pull a mark far out, and the centre too.", "Densities of states are of both spins, and are converged to about 5%, except beside narrow peaks and in dips. Those at the Fermi level are averaged over about 0.1 eV, so beside a steep edge they take in its tail.", "The rest of the states lies in shells that aren't named, such as most elements' outer s, or in no orbital, as between the atoms. Most metals' empty p shells aren't projected on, so their neighbours' counts and shares take in part of that weight.", "The empty d shell of Ba is projected on for the shares, and not for the counts.", "The d shell of Ba is wide enough to take in part of the neighbours' states, so its weight at the Fermi level can be too high.", "These states are calculated without spin–orbit coupling, which would split Au 5d, Ba 5p and Pt 5d."], "values": {"filled_shells": {"Ba 5p": {"electrons_per_atom": 6.0, "centre_eV": -14.6, "lower_mark_eV": -14.9, "upper_mark_eV": -14.4}, "Pt 5d": {"electrons_per_atom": 9.5, "centre_eV": -3.36, "lower_mark_eV": -3.5, "upper_mark_eV": -3.2}, "Au 5d": {"electrons_per_atom": 9.8, "centre_eV": -4.82, "lower_mark_eV": -4.9, "upper_mark_eV": -4.7}}, "states_at_the_fermi_level_per_eV_per_atom": 0.78, "mean_states_per_eV_per_atom_in_ranges_from_the_fermi_level": {"−1.5 to 0 eV": 0.56, "−0.3 to 0 eV": 0.45, "0 to 0.3 eV": 1.26, "0 to 1.5 eV": 1.28}, "shares_at_the_fermi_level_percent": {"Ba 5d": 72, "Au 5d": 1, "the rest": 26}, "states_at_the_fermi_level_per_eV_per_atom_of_its_element": {"Ba 5d": 0.9, "Pt 5d": 0.042, "Au 5d": 0.025}}, "structure": {"cell": {"a": 14.476, "c": 13.66}, "sites": [["Ba", "18f", 0.0262, 0.2154, 0.3938], ["Ba", "18f", 0.0383, 0.199, 0.8823], ["Pt", "3a", 0, 0, 0], ["Au", "18f", 0.0448, 0.2656, 0.6459]], "relaxed_in": "r²SCAN", "starting_structure": "a calculated one from the Alexandria database"}, "ground_state": {"method": "r²SCAN", "program": "our DFT code", "energy_above_hull_meV_per_atom": 21, "magnetic_order": "none"}, "notes_on_the_results": {"notes": ["Within 1.5 eV of the Fermi level the density of states, per eV and atom and averaged over about 0.1 eV, is highest (1.47) at +0.95 eV. Unaveraged, it is under 0.002, as in a gap or a very light band, from about −3.23 to −1.33 eV."]}, "run_times": {"this_property": ["Our DFT code, r²SCAN single point with density of states, 2 runs (19 atoms, 4×4×4 k-mesh, 7×7×7 k-mesh for the density of states): 80 to 94 s each on 16 vCPUs.", "Of these, the runs added for the analysis of the shells (methods run: r²SCAN) used 25 vCPU-minutes.", "Of these, the runs added for the analysis of the Fermi level (methods run: r²SCAN) used 21 vCPU-minutes.", "A calculation may also rest on runs that weren't added for it."]}}